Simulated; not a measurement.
{"series": "Fe through sheets with no defect", "what_changes": "the sheet", "about": "These values are gathered from the members' own records, and the series may have further members that aren't given here. A pair of members is compared in the methods that have both. The methods disagree on it if two put it in opposite orders, each by more than any stated margin, and it's otherwise too close to tell if one is within that margin. Signs are counted likewise. A percentage is null where the mean size is within the margin. Agreement between methods doesn't show that they're right.", "quantities": [{"quantity": "the barrier for one neutral atom to pass through, from where it lands on the upper face (0 where it falls into the opening; a low one can hide a deep trap, as it leaves out the energy to get away), in eV", "methods_and_checks": ["Plane-wave PAW DFT in our DFT code, on a neutral, free-standing sheet. r²SCAN+rVV10 (in TaS₂ and NbS₂, rev-vdW-DF2) relaxed the minima and paths, which the learned potential PET-MAD-S 1.6 proposed, and the other functionals are single points at its structures. The barriers are unchecked, as we found no measured one for a metal's passage through a known opening. Against related measurements, mostly on supported sheets or bulk crystals, r²SCAN+rVV10 missed two of our marks. Taking a top under the free atom's energy plus 0.3 eV as passable, it gave 4 of 5 reported outcomes (3 of them inferred with DFT's help), but not the only one that was blocked, Au at bilayer silica. For K on graphene it gave a binding 46% (0.46 eV) stronger, and a height just over 7% lower, than those on graphite, against marks of 25% and 7%. It met our marks on 6 bond lengths in graphene's holes (1.2% off on average; 4 are EXAFS fits of N-doped carbon powders) and on adatoms' sites and magnetism (5 of 6 right, but not Co's site). The search can miss a lower path or minimum. A second one, with other random starts and twice the effort, moved 5 of 58 random cases' barriers by over 0.1 eV: one down by 0.4 eV (53%), and four up by 8 to 14%. Another learned potential led DFT to a barrier over 0.1 eV lower in 2 of 27 (by 4 to 5%), and to such a deeper minimum in 1 of 28 (by 7% of its binding). Cells about twice as large moved 10 barriers by 0.05 eV on average (1.5% of their mean, but 45% of the smallest), and their binding energies by up to 7%, though the cases that depend most on the k-mesh weren't among them. In 4 cases VASP, on the same structures, differed by up to 0.02 eV in the barrier (at most 8%) and up to 0.13 eV in the binding energy (29% of that one)."], "members": [{"member": "graphene", "note": "In r²SCAN+rVV10 the cell's moment is 4 μB at the upper landing and 2 at the top, so the barrier assumes that the spin changes freely on the way.", "r²SCAN+rVV10": 7.34, "HSE06+rVV10": 8.39, "rev-vdW-DF2": 6.48, "RPBE": 6.44}, {"member": "hexagonal bilayer SiO₂", "r²SCAN+rVV10": 0.41, "HSE06+rVV10": 0.56, "rev-vdW-DF2": 0.45, "RPBE": 0.87}, {"member": "monolayer 1H-MoSe₂", "r²SCAN+rVV10": 0.9, "HSE06+rVV10": 0.85, "rev-vdW-DF2": 0.7, "RPBE": 0.81}, {"member": "monolayer 1H-MoS₂", "r²SCAN+rVV10": 2.29, "HSE06+rVV10": 2.17, "rev-vdW-DF2": 2.13, "RPBE": 2.48}, {"member": "monolayer 1H-MoTe₂", "note": "A trap lies on the path, out of which the atom has to climb about 2.6 eV in r²SCAN+rVV10, more than the barrier from above. In r²SCAN+rVV10 the cell's moment is 4 μB at the upper landing and 2 at the top, so the barrier assumes that the spin changes freely on the way.", "r²SCAN+rVV10": 0.76, "HSE06+rVV10": 0.45, "rev-vdW-DF2": 0.81, "RPBE": 0.8}, {"member": "monolayer 1H-NbS₂", "note": "In rev-vdW-DF2 the cell's moment is 5 μB at the upper landing and 1 at the top, so the barrier assumes that the spin changes freely on the way.", "rev-vdW-DF2": 2.32, "r²SCAN+rVV10": 2.98, "RPBE": 2.58}, {"member": "monolayer 1H-TaS₂", "note": "In rev-vdW-DF2 the cell's moment is 5 μB at the upper landing and 1 at the top, so the barrier assumes that the spin changes freely on the way.", "rev-vdW-DF2": 2.34, "r²SCAN+rVV10": 2.85, "RPBE": 2.63}, {"member": "monolayer 1H-WSe₂", "note": "In r²SCAN+rVV10 the cell's moment is 2 μB at the upper landing and 4 at the top, so the barrier assumes that the spin changes freely on the way. At the top an electronic state lies 0.13 eV under the one that the band followed. Its energy is given, though the structure isn't that state's own saddle.", "r²SCAN+rVV10": 0.8, "HSE06+rVV10": 0.43, "rev-vdW-DF2": 0.93, "RPBE": 0.88}, {"member": "monolayer 1H-WS₂", "r²SCAN+rVV10": 2.61, "HSE06+rVV10": 2.62, "rev-vdW-DF2": 2.57, "RPBE": 2.96}, {"member": "monolayer 1T-HfSe₂", "r²SCAN+rVV10": 2.22, "HSE06+rVV10": 2.41, "rev-vdW-DF2": 1.93, "RPBE": 2.02}, {"member": "monolayer 1T-HfS₂", "note": "The finer k-mesh moved r²SCAN+rVV10's barrier from 2.94 to 3.21 eV, so it probably depends on the cell's size too.", "r²SCAN+rVV10": 3.21, "HSE06+rVV10": 3.12, "rev-vdW-DF2": 2.92, "RPBE": 2.95}, {"member": "monolayer 1T-PtSe₂", "note": "A trap lies on the path, out of which the atom has to climb about 1.2 eV in r²SCAN+rVV10, more than the barrier from above. The finer k-mesh moved r²SCAN+rVV10's barrier from 0.22 to 0.12 eV, so it probably depends on the cell's size too. On that mesh the guest leaves a band partly filled, which at this coverage costs an energy that a lone atom wouldn't pay.", "r²SCAN+rVV10": 0.12, "HSE06+rVV10": 0.05, "rev-vdW-DF2": 0.11, "RPBE": 0.13}, {"member": "monolayer 1T-PtS₂", "note": "A trap lies on the path, out of which the atom has to climb about 1.8 eV in r²SCAN+rVV10, more than the barrier from above. In r²SCAN+rVV10 the cell's moment is 4 μB at the upper landing and 6 at the top, so the barrier assumes that the spin changes freely on the way.", "r²SCAN+rVV10": 0.92, "HSE06+rVV10": 1.04, "rev-vdW-DF2": 0.9, "RPBE": 0.93}, {"member": "monolayer 1T-SnS₂", "note": "In r²SCAN+rVV10 the cell's moment is 4 μB at the upper landing and 2 at the top, so the barrier assumes that the spin changes freely on the way.", "r²SCAN+rVV10": 2.15, "HSE06+rVV10": 2.47, "rev-vdW-DF2": 1.81, "RPBE": 1.84}, {"member": "monolayer 1T-TiS₂", "r²SCAN+rVV10": 1.94, "HSE06+rVV10": 1.77, "rev-vdW-DF2": 1.91, "RPBE": 1.84}, {"member": "monolayer 1T-ZrS₂", "r²SCAN+rVV10": 2.81, "HSE06+rVV10": 2.73, "rev-vdW-DF2": 2.58, "RPBE": 2.61}, {"member": "monolayer GaS", "note": "From above the atom can stop at a height of 3.9 Å, but a way that never rises more than 0.1 eV above that leads on to a minimum that is 1.11 eV lower, in r²SCAN+rVV10 on the coarser k-mesh, if the spin changes freely. So that minimum is taken as the landing. A trap lies on the path, out of which the atom has to climb about 1.7 eV in r²SCAN+rVV10, more than the barrier from above.", "r²SCAN+rVV10": 0.9, "HSE06+rVV10": 0.8, "rev-vdW-DF2": 0.89, "RPBE": 0.98}, {"member": "monolayer GaSe", "note": "From above the atom can stop at a height of 4.0 Å, but a way that never rises more than 0.1 eV above that leads on to a minimum that is 1.16 eV lower, in r²SCAN+rVV10 on the coarser k-mesh, if the spin changes freely. So that minimum is taken as the landing. A trap lies on the path, out of which the atom has to climb about 1.4 eV in r²SCAN+rVV10, more than the barrier from above.", "r²SCAN+rVV10": 0.56, "HSE06+rVV10": 0.46, "rev-vdW-DF2": 0.56, "RPBE": 0.63}, {"member": "monolayer InSe", "note": "From above the atom can stop at a height of 2.9 Å, but a way that never rises more than 0.1 eV above that leads on to a minimum that is 0.45 eV lower, in r²SCAN+rVV10 on the coarser k-mesh, if the spin changes freely. So that minimum is taken as the landing. A trap lies on the path, out of which the atom has to climb about 1.2 eV in r²SCAN+rVV10, more than the barrier from above.", "r²SCAN+rVV10": 0.89, "HSE06+rVV10": 0.7, "rev-vdW-DF2": 0.84, "RPBE": 0.92}, {"member": "monolayer h-BN", "note": "In r²SCAN+rVV10 the cell's moment is 4 μB at the upper landing and 2 at the top, so the barrier assumes that the spin changes freely on the way.", "r²SCAN+rVV10": 5.28, "HSE06+rVV10": 6.05, "rev-vdW-DF2": 4.62, "RPBE": 4.6}], "agreement": {"margin": 0.1, "all methods": {"on_each_member's_sign": {"agree": 19, "disagree": 0, "too_close_to_tell": 1}, "on_each_pair's_order": {"agree": 154, "disagree": 12, "too_close_to_tell": 24}}, "rev-vdW-DF2 against r²SCAN+rVV10": {"on_each_member's_sign": {"agree": 20, "disagree": 0}, "on_each_pair's_order": {"agree": 165, "disagree": 4, "too_close_to_tell": 21}, "mean_difference": -0.207, "mean_absolute_difference_as_percent_of_the_mean_size": 10.9, "mean_absolute_difference_in_changes_between_members_as_percent_of_their_mean_size": 16.4}, "RPBE against r²SCAN+rVV10": {"on_each_member's_sign": {"agree": 20, "disagree": 0}, "on_each_pair's_order": {"agree": 161, "disagree": 4, "too_close_to_tell": 25}, "mean_difference": -0.102, "mean_absolute_difference_as_percent_of_the_mean_size": 11.2, "mean_absolute_difference_in_changes_between_members_as_percent_of_their_mean_size": 19.0}, "HSE06+rVV10 against r²SCAN+rVV10": {"on_each_member's_sign": {"agree": 17, "disagree": 0, "too_close_to_tell": 1}, "on_each_pair's_order": {"agree": 135, "disagree": 3, "too_close_to_tell": 15}, "mean_difference": 0.0533, "mean_absolute_difference_as_percent_of_the_mean_size": 11.8, "mean_absolute_difference_in_changes_between_members_as_percent_of_their_mean_size": 19.1}}}, {"quantity": "the atom's binding energy in the deepest minimum that was found at the opening with the sheet's atoms in their places, from the free atom (positive where it binds), in eV", "methods_and_checks": ["Plane-wave PAW DFT in our DFT code, on a neutral, free-standing sheet. r²SCAN+rVV10 (in TaS₂ and NbS₂, rev-vdW-DF2) relaxed the minima and paths, which the learned potential PET-MAD-S 1.6 proposed, and the other functionals are single points at its structures. The barriers are unchecked, as we found no measured one for a metal's passage through a known opening. Against related measurements, mostly on supported sheets or bulk crystals, r²SCAN+rVV10 missed two of our marks. Taking a top under the free atom's energy plus 0.3 eV as passable, it gave 4 of 5 reported outcomes (3 of them inferred with DFT's help), but not the only one that was blocked, Au at bilayer silica. For K on graphene it gave a binding 46% (0.46 eV) stronger, and a height just over 7% lower, than those on graphite, against marks of 25% and 7%. It met our marks on 6 bond lengths in graphene's holes (1.2% off on average; 4 are EXAFS fits of N-doped carbon powders) and on adatoms' sites and magnetism (5 of 6 right, but not Co's site). The search can miss a lower path or minimum. A second one, with other random starts and twice the effort, moved 5 of 58 random cases' barriers by over 0.1 eV: one down by 0.4 eV (53%), and four up by 8 to 14%. Another learned potential led DFT to a barrier over 0.1 eV lower in 2 of 27 (by 4 to 5%), and to such a deeper minimum in 1 of 28 (by 7% of its binding). Cells about twice as large moved 10 barriers by 0.05 eV on average (1.5% of their mean, but 45% of the smallest), and their binding energies by up to 7%, though the cases that depend most on the k-mesh weren't among them. In 4 cases VASP, on the same structures, differed by up to 0.02 eV in the barrier (at most 8%) and up to 0.13 eV in the binding energy (29% of that one)."], "members": [{"member": "graphene", "r²SCAN+rVV10": 0.66, "HSE06+rVV10": 0.14, "rev-vdW-DF2": 0.54, "RPBE": -0.02}, {"member": "hexagonal bilayer SiO₂", "r²SCAN+rVV10": 0.21, "HSE06+rVV10": -0.04, "rev-vdW-DF2": 0.13, "RPBE": -0.2}, {"member": "monolayer 1H-MoSe₂", "r²SCAN+rVV10": 1.67, "HSE06+rVV10": 0.73, "rev-vdW-DF2": 1.86, "RPBE": 1.17}, {"member": "monolayer 1H-MoS₂", "r²SCAN+rVV10": 2.08, "HSE06+rVV10": 1.04, "rev-vdW-DF2": 2.29, "RPBE": 1.57}, {"member": "monolayer 1H-MoTe₂", "r²SCAN+rVV10": 3.47, "HSE06+rVV10": 2.69, "rev-vdW-DF2": 3.73, "RPBE": 2.83}, {"member": "monolayer 1H-NbS₂", "rev-vdW-DF2": 4.71, "r²SCAN+rVV10": 4.32, "RPBE": 3.93}, {"member": "monolayer 1H-TaS₂", "rev-vdW-DF2": 4.33, "r²SCAN+rVV10": 3.96, "RPBE": 3.55}, {"member": "monolayer 1H-WSe₂", "note": "At the top an electronic state lies 0.13 eV under the one that the band followed. Its energy is given, though the structure isn't that state's own saddle.", "r²SCAN+rVV10": 1.29, "HSE06+rVV10": 0.35, "rev-vdW-DF2": 1.53, "RPBE": 0.83}, {"member": "monolayer 1H-WS₂", "r²SCAN+rVV10": 1.65, "HSE06+rVV10": 0.63, "rev-vdW-DF2": 1.95, "RPBE": 1.21}, {"member": "monolayer 1T-HfSe₂", "r²SCAN+rVV10": 3.36, "HSE06+rVV10": 2.55, "rev-vdW-DF2": 3.67, "RPBE": 2.99}, {"member": "monolayer 1T-HfS₂", "note": "The finer k-mesh moved r²SCAN+rVV10's barrier from 2.94 to 3.21 eV, so it probably depends on the cell's size too.", "r²SCAN+rVV10": 3.61, "HSE06+rVV10": 2.69, "rev-vdW-DF2": 3.91, "RPBE": 3.21}, {"member": "monolayer 1T-PtSe₂", "note": "The finer k-mesh moved r²SCAN+rVV10's barrier from 0.22 to 0.12 eV, so it probably depends on the cell's size too. On that mesh the guest leaves a band partly filled, which at this coverage costs an energy that a lone atom wouldn't pay.", "r²SCAN+rVV10": 3.12, "HSE06+rVV10": 2.26, "rev-vdW-DF2": 2.99, "RPBE": 2.41}, {"member": "monolayer 1T-PtS₂", "r²SCAN+rVV10": 3.39, "HSE06+rVV10": 2.5, "rev-vdW-DF2": 3.17, "RPBE": 2.57}, {"member": "monolayer 1T-SnS₂", "r²SCAN+rVV10": 3.66, "HSE06+rVV10": 2.98, "rev-vdW-DF2": 3.88, "RPBE": 3.14}, {"member": "monolayer 1T-TiS₂", "r²SCAN+rVV10": 4.26, "HSE06+rVV10": 3.35, "rev-vdW-DF2": 4.45, "RPBE": 3.76}, {"member": "monolayer 1T-ZrS₂", "r²SCAN+rVV10": 3.97, "HSE06+rVV10": 3.05, "rev-vdW-DF2": 4.23, "RPBE": 3.58}, {"member": "monolayer GaS", "r²SCAN+rVV10": 2.74, "HSE06+rVV10": 1.76, "rev-vdW-DF2": 2.97, "RPBE": 2.29}, {"member": "monolayer GaSe", "r²SCAN+rVV10": 2.92, "HSE06+rVV10": 1.95, "rev-vdW-DF2": 3.15, "RPBE": 2.5}, {"member": "monolayer InSe", "r²SCAN+rVV10": 2.61, "HSE06+rVV10": 1.69, "rev-vdW-DF2": 2.81, "RPBE": 2.17}, {"member": "monolayer h-BN", "r²SCAN+rVV10": 0.39, "HSE06+rVV10": -0.01, "rev-vdW-DF2": 0.29, "RPBE": -0.15}], "agreement": {"margin": 0.1, "all methods": {"on_each_member's_sign": {"agree": 17, "disagree": 2, "too_close_to_tell": 1}, "on_each_pair's_order": {"agree": 176, "disagree": 2, "too_close_to_tell": 12}}, "rev-vdW-DF2 against r²SCAN+rVV10": {"on_each_member's_sign": {"agree": 20, "disagree": 0}, "on_each_pair's_order": {"agree": 180, "disagree": 1, "too_close_to_tell": 9}, "mean_difference": 0.163, "mean_absolute_difference_as_percent_of_the_mean_size": 8.5, "mean_absolute_difference_in_changes_between_members_as_percent_of_their_mean_size": 13.2}, "RPBE against r²SCAN+rVV10": {"on_each_member's_sign": {"agree": 17, "disagree": 2, "too_close_to_tell": 1}, "on_each_pair's_order": {"agree": 180, "disagree": 1, "too_close_to_tell": 9}, "mean_difference": -0.5, "mean_absolute_difference_as_percent_of_the_mean_size": 18.7, "mean_absolute_difference_in_changes_between_members_as_percent_of_their_mean_size": 8.8}, "HSE06+rVV10 against r²SCAN+rVV10": {"on_each_member's_sign": {"agree": 16, "disagree": 0, "too_close_to_tell": 2}, "on_each_pair's_order": {"agree": 145, "disagree": 0, "too_close_to_tell": 8}, "mean_difference": -0.819, "mean_absolute_difference_as_percent_of_the_mean_size": 32.7, "mean_absolute_difference_in_changes_between_members_as_percent_of_their_mean_size": 15.5}}}]}